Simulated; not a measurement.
{"formula": "BaMgBi3", "space_group": "Pbcm", "property": "Bader charges", "method": {"name": "r²SCAN+rVV10, with Bader's analysis of the density", "program": "our DFT code", "known_error": "In our tests on over 100 crystals, our DFT code's and VASP's mean charges of an element differed by 0.01 e in the median, and by about 0.3 e at most, in perchlorates, where our DFT code's match a calculation with all the electrons."}, "notes": ["Sites are numbered by element in the order of the structure's list, and are given only where an element's atoms differ by 0.05 e or more.", "A Bader charge is not an oxidation state: in a salt it's usually smaller, and in an alloy it also counts how the atoms share the space.", "Our own script averages the atoms' charges, and gives any maximum of the density on a bond between two like atoms of a non-metal or metalloid to those atoms.", "Electrons between the atoms, as in an electride, count as an atom's unless the density has a maximum there.", "The values leave out spin–orbit coupling."], "values": {"mean_charges_e": {"Ba": 1.24, "Mg": 1.51, "Bi": -0.92}, "charges_of_unlike_sites_e": {"Bi1": -0.55, "Bi2": -1.4, "Bi3": -0.8}, "mean_basin_volumes_Å3": {"Ba": 29.0, "Mg": 8.1, "Bi": 43.2}}, "structure": {"cell": {"a": 15.088, "b": 6.541, "c": 6.753}, "sites": [["Ba", "4d", 0.1895, 0.0115, 0.25], ["Mg", "4c", 0.6016, 0.25, 0], ["Bi", "4c", 0.9951, 0.25, 0], ["Bi", "4d", 0.2802, 0.505, 0.25], ["Bi", "4d", 0.4318, 0.1927, 0.25]], "relaxed_in": "r²SCAN+rVV10", "starting_structure": "a calculated one from the Alexandria database"}, "ground_state": {"method": "r²SCAN+rVV10", "program": "our DFT code", "energy_above_hull_meV_per_atom": 119, "magnetic_order": "none"}, "notes_on_the_results": {"notes": ["The remaining notes are on the crystal's structure and ground state.", "Spin–orbit coupling takes the ground state's density of states at the Fermi level from 0.34 to 0.46 per eV per atom."]}, "run_times": {"this_property": ["Our DFT code, r²SCAN+rVV10 single point with Bader charges (20 atoms, 144 k-points): 38 s on 16 vCPUs (Intel Xeon)."]}}